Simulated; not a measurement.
{"material": "Au₃In with Ni on 9 of 18 Au sites and Sb on 2 of 6 In sites", "family": "alloyed compounds of solder joints and wire bonds", "design": {"compound": "Au3In", "pad_additive": "Ni", "pad_percent": 50, "solder_additive": "Sb", "solder_percent": 40}, "formula": "Au9Ni9In4Sb2", "started_from": "a measured structure of the plain compound (Zeitschrift für Metallkunde 50, 442, 1959; Crystallography Open Database 1510500)", "space_group_of_that_start": "Pmmn", "method": "r²SCAN, at 0 K, with the cell and atoms relaxed and without spin–orbit coupling", "check_against_measurements": {"summary": "For plain compounds the change of volume passed its check against diffraction, where differences between two missed by 1.6 percentage points (root mean square, 106 crystals), or 2.1 for those of Fe and Co (19). So did an additive's effect on it in alloys without Fe or Co, missing by 0.8 in 10 series. The heat was compared with calorimetry on 52 crystals, and on 11 additions, whose effects it missed by 3.7 kJ for each mole of atoms, against a bar of 2.5, and the energy above rivals is unchecked.", "properties": {"change of volume": {"bar": "missed, with an error in an additive's effect of 1.01 percentage points in alloys with Fe or Co, the only ones that missed, against a bar of 1 and 1.7 for predicting no change", "least_change_taken_as_resolved": "2.2 percentage points"}, "heat of reaction": {"bar": "missed, with an error in a change of 11 kJ for each mole of atoms, against a bar of 8 and 27 for predicting no change", "least_change_taken_as_resolved": "11.1 kJ/mol of atoms"}}}, "warnings": "The compound is in the lowest of the ordered structures that were tried, which isn't always the one that is known, and it may form only when hot or under pressure. Most measured compounds of Cu, Ni, Fe and Co give out more heat than is calculated, so a positive heat needn't mean that one doesn't form. The rivals are the elements and a list of binary compounds, calculated in the same way, with no solid solutions or ternary compounds. Phonons aren't tested.", "volume_change_on_forming_from_the_solid_elements_percent": -10.96, "heat_of_formation_kJ_per_mole_of_atoms": -5.55, "energy_above_its_rivals_kJ_per_mole_of_atoms": 7.61, "rivals_lowest_mixture_by_shares_of_the_atoms": {"Ni": 0.292, "Au3In2": 0.042, "Au7In3": 0.5, "NiSb": 0.167}, "largest_move_of_an_atom_on_relaxing_angstrom": 0.7, "largest_strain_of_the_cells_shape_percent": 7.7, "passes_the_test_of_stability": false, "test_of_stability": "On relaxing, no atom moves by over 0.6 Å and the cell's shape strains by at most 12%. The crystal also lies at most 5 kJ for each mole of atoms above its rivals, or, if the compound without additives already lies above its own rivals, at most 5 kJ more than that.", "volume_cubic_angstrom_per_atom": 15.612, "density_g_per_cm3": 13.312, "structure_before_relaxing": {"cell_angstrom": [[6.7072, 0.0, 0.0], [3.0686, 6.5258, 0.0], [0.57, 1.3929, 8.6106]], "symbols": ["Au", "Au", "Au", "Ni", "Au", "Ni", "In", "In", "Ni", "Au", "Ni", "Ni", "Ni", "Ni", "Sb", "In", "Au", "Au", "Ni", "Au", "Ni", "Au", "In", "Sb"], "fractional_positions": [[0.88667, 0.05667, 0.94333], [0.11333, 0.44333, 0.05667], [0.30533, 0.72233, 0.02767], [0.36133, 0.44433, 0.30567], [0.472, 0.389, 0.861], [0.528, 0.111, 0.139], [0.72, 0.39, 0.11], [0.28, 0.11, 0.89], [0.55333, 0.72333, 0.27667], [0.78, 0.11, 0.39], [0.972, 0.389, 0.361], [0.028, 0.111, 0.639], [0.13867, 0.05567, 0.19433], [0.19467, 0.77767, 0.47233], [0.38667, 0.05667, 0.44333], [0.94667, 0.77667, 0.22333], [0.22, 0.39, 0.61], [0.44667, 0.77667, 0.72333], [0.63867, 0.05567, 0.69433], [0.69467, 0.77767, 0.97233], [0.80533, 0.72233, 0.52767], [0.86133, 0.44433, 0.80567], [0.05333, 0.72333, 0.77667], [0.61333, 0.44333, 0.55667]]}, "structure_after_relaxing": {"cell_angstrom": [[6.3097, 0.1103, -0.2148], [2.9986, 6.8926, 0.1513], [0.2772, 1.7881, 8.7378]], "symbols": ["Au", "Au", "Au", "Ni", "Au", "Ni", "In", "In", "Ni", "Au", "Ni", "Ni", "Ni", "Ni", "Sb", "In", "Au", "Au", "Ni", "Au", "Ni", "Au", "In", "Sb"], "fractional_positions": [[0.85171, 0.07775, 0.92532], [0.16547, 0.37845, 0.09572], [0.28331, 0.71355, 0.03832], [0.40799, 0.39556, 0.33045], [0.42113, 0.43736, 0.83577], [0.57034, 0.03972, 0.17693], [0.71277, 0.35243, 0.12152], [0.31067, 0.10151, 0.91031], [0.55209, 0.6972, 0.26763], [0.8453, 0.05686, 0.4103], [0.96086, 0.37407, 0.35148], [0.03774, 0.15549, 0.64379], [0.16111, 0.00977, 0.19337], [0.28002, 0.76205, 0.47342], [0.34788, 0.0754, 0.42015], [0.98733, 0.72846, 0.27063], [0.15271, 0.46679, 0.57099], [0.43689, 0.82284, 0.73363], [0.55952, 0.13966, 0.64649], [0.739, 0.74574, 1.00634], [0.71652, 0.75465, 0.50691], [0.87091, 0.4659, 0.81357], [-0.01972, 0.80911, 0.72207], [0.64845, 0.43975, 0.53456]]}, "additives_sites": "One ordered arrangement, the lowest that the learned potential PET-MAD found on relaxing candidates. It also gave the starting volume.", "run_times": ["search of arrangements with the learned potential PET-MAD (24 atoms): 284 s on 16 vCPUs (AMD EPYC).", "r²SCAN relaxation of the cell, 2 runs (24 atoms): 4,246 to 5,347 s each on 16 vCPUs (AMD EPYC).", "r²SCAN bands in the DFT code (24 atoms): 169 s on 16 vCPUs (AMD EPYC)."]}